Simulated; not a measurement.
{"formula": "Cu2ZnSiS4", "space_group": "Pmn2_1", "property": "the band gap in LAK, TASK, mTASK or HLE17, semilocal stand-ins for a hybrid", "method": {"name": "a meta-GGA made for gaps, starting from the crystal as relaxed in r²SCAN", "program": "VASP 6.6.1", "settings": {"functional": "LAK"}, "run_in": "LAK", "in_general": "Each meta-GGA is self-consistent on the ground state's structure and magnetic order, without spin–orbit coupling. Against measured gaps, our mean signed errors for s–p semiconductors and for insulators over 4.5 eV were: TASK +0.1 and −0.5 eV, mTASK +0.4 and +0.5, LAK −0.2 and −2.4, HLE17 −0.3 and −1.7, and r²SCAN −0.6 and −2.5. All were low for oxides with empty d shells, and TASK averaged −0.7 in oxides and fluorides. VASP gives the levels, and our own scripts find the band edges. Any check in GPAW calls Libxc through a wrapper of our own for LAK and HLE17, and makes some of its PAW files afresh."}, "structure": {"cell": {"a": 7.311, "b": 6.41, "c": 6.116}, "sites": [["Cu", "4b", 0.248, 0.1717, 0], ["Zn", "2a", 0, 0.3483, 0.4908], ["Si", "2a", 0, 0.6702, 0.9897], ["S", "2a", 0, 0.3553, 0.8738], ["S", "2a", 0, 0.6804, 0.3405], ["S", "4b", 0.2371, 0.8341, 0.8712]], "relaxed_in": "r²SCAN", "starting_structure": "a measured one from the Crystallography Open Database"}, "values": {"band_gap_in_LAK_in_eV": 2.07, "excess_of_the_least_direct_gap_over_the_band_gap_in_LAK_in_eV": 0}, "notes_on_the_results": {"notes": ["Band gap in LAK, by VASP, on the structure that r²SCAN gave: 2.07 eV, direct, at Γ.", "Band gap in r²SCAN itself, by our DFT code in the ground state: 1.79 eV, direct, at Γ."]}, "run_times": {"this_calculation": ["VASP, LAK ground state and band-edge search (16 atoms, 36 k-points): 7.9 min on 16 vCPUs (AMD EPYC)."]}}